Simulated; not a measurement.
{"formula": "CsFeF3", "space_group": "C2/c", "property": "electric field gradients and quadrupole couplings", "method": {"name": "r²SCAN+U (U = 2.5 eV on Fe)", "program": "dft", "known_error": "In our tests on 74 crystals, none a known magnet or with a U, 83 quadrupole couplings lay typically 10% from the measured ones, but small ones can be far off, and in four salts with nearly degenerate d orbitals Fe's Mössbauer splittings were mostly 1.6 to 3 times too large."}, "notes": ["The gradients are for atoms at rest. Vzz is the tensor's principal value of largest size. A coupling is the size of eQVzz/h, for the isotope's tabulated quadrupole moment Q (Stone, IAEA, INDC(NDS)-0833, 2021). A site's number counts its element's sites in the structure's order.", "The gradients are those of the magnetic state, whose order, uneven filling of the orbitals or slight distortion can give a site a gradient or an asymmetry that the structure's symmetry forbids. Where it makes a site's atoms differ, the largest is given. An NQR line leaves out the hyperfine field of that order, which would split it.", "The remaining notes are on the crystal's structure and ground state.", "In our tests on five chlorides and bromides, the gap in r²SCAN with a U was up to 1.5 eV too narrow. We have tested no fluoride, whose gap may be several eV too narrow.", "r²SCAN+U can choose the wrong magnetic order, or give one to a crystal that really has none.", "With a U, an order of the d orbitals can distort a crystal far more than it really does."], "caution": "The crystal's structure or ground state is in some doubt; see the notes after the results.", "values": {"sites": {"Cs1": {"Vzz_1e21_V_per_m2": 1.66, "asymmetry": 0.26, "Vzz_axis": "along c", "isotope": "133Cs", "quadrupole_coupling_size_MHz": 0.138, "highest_NQR_line_MHz": 0.029}, "Cs2": {"Vzz_1e21_V_per_m2": 1.51, "asymmetry": 0.6, "Vzz_axis": "at 58° to its shortest bond (to F)", "isotope": "133Cs", "quadrupole_coupling_size_MHz": 0.125, "highest_NQR_line_MHz": 0.026}, "Fe1": {"Vzz_1e21_V_per_m2": 17.1, "asymmetry": 0.29}, "Fe2": {"Vzz_1e21_V_per_m2": 16.8, "asymmetry": 0.18}, "F1": {"Vzz_1e21_V_per_m2": -4.31, "asymmetry": 0.44}, "F2": {"Vzz_1e21_V_per_m2": 8.61, "asymmetry": 0.03}, "F3": {"Vzz_1e21_V_per_m2": -4.42, "asymmetry": 0.64}, "F4": {"Vzz_1e21_V_per_m2": 8.68, "asymmetry": 0.12}, "F5": {"Vzz_1e21_V_per_m2": 8.46, "asymmetry": 0.1}}}, "structure": {"cell": {"a": 6.135, "b": 10.73, "c": 14.889, "beta": 90.57}, "sites": [["Cs", "4e", 0, 0.0062, 0.25], ["Cs", "8f", 0.0036, 0.3315, 0.5962], ["Fe", "4a", 0, 0, 0], ["Fe", "8f", 0.0025, 0.3375, 0.1522], ["F", "4e", 0, 0.4827, 0.25], ["F", "8f", 0.0031, 0.1682, 0.0777], ["F", "8f", 0.2144, 0.2673, 0.2443], ["F", "8f", 0.2371, 0.0791, 0.9249], ["F", "8f", 0.2391, 0.4151, 0.419]], "relaxed_in": "r²SCAN+U (U = 2.5 eV on Fe)", "starting_structure": "a measured one from the Crystallography Open Database"}, "ground_state": {"method": "r²SCAN+U", "program": "dft", "energy_above_hull_meV_per_atom": 0, "magnetic_order": "ferrimagnetic"}, "notes_on_the_results": {"notes": ["The remaining notes are on the crystal's structure and ground state.", "The crystal's relaxation began in space group P6_3/mmc with 30 atoms in the primitive cell, and didn't keep that symmetry.", "The electrons with a U may settle in several states, and this is the lowest that a search found in this cell."]}, "run_times": {"this_property": ["r²SCAN+U single point with electric field gradients (30 atoms, 80 k-points, spin-polarised): 64 s on 16 vCPUs (AMD EPYC)."]}}